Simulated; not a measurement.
{"formula": "Sr2Cu15Ga2", "space_group": "R-3m", "property": "plasma frequency and Fermi velocity", "method": {"name": "r²SCAN", "program": "The DFT code and BoltzTraP2 26.3.1", "known_error": "In our tests on 28 metals, its plasma frequencies missed the measured ones by 13% in the median and were mostly too high, most of all in the magnets Fe and FeSn, at 1.7 and 2.6 times the measured."}, "notes": ["BoltzTraP2 interpolated the bands from 1794 irreducible k-points. The sums over the Fermi surface are at 300 K, without spin–orbit coupling. The plasma frequency is Drude's, unscreened. All electrons are taken to have one mean free path λ, which isn't calculated. Correlations that make electrons heavier are left out."], "values": {"plasma_frequency_eV": 4.59, "rms_fermi_velocity_1e5_m_per_s": 5.53, "resistivity_times_mean_free_path_1e-16_ohm_m2": 13.8, "lowest_plasma_frequency_eV": 4.36, "highest_plasma_frequency_eV": 5.02, "resistivity_times_mean_free_path_along_best_axis_1e-16_ohm_m2": 12.1, "resistivity_times_mean_free_path_along_worst_axis_1e-16_ohm_m2": 14.8}, "structure": {"cell": {"a": 8.675, "c": 12.613}, "sites": [["Sr", "6c", 0, 0, 0.3495], ["Cu", "9d", 0.5, 0, 0.5], ["Cu", "18f", 0.2924, 0, 0], ["Cu", "18h", 0.1623, 0.8377, 0.1772], ["Ga", "6c", 0, 0, 0.1001]], "relaxed_in": "r²SCAN", "starting_structure": "a calculated one from the Alexandria database"}, "ground_state": {"method": "r²SCAN", "program": "dft", "energy_above_hull_meV_per_atom": 66, "magnetic_order": "none"}, "notes_on_the_results": {"notes": ["The plasma frequency is 4.36 eV in the ab plane and 5.02 along c, with a root mean square of 4.59. On their own k-mesh, these sums have 0.38 states per eV and atom at the Fermi level.", "The resistivity times λ is 14.8 × 10⁻¹⁶ Ω m² in the ab plane and 12.1 along c, with a harmonic mean of 13.8."]}, "run_times": {"this_property": ["r²SCAN single point with band energies, 13 runs (19 atoms, 175 k-points): from 26 s (bands at 44 k-points) to 2.0 min (bands at 320 k-points) on 16 vCPUs (Intel Xeon), summing to 16 min.", "BoltzTraP2, band interpolation and Boltzmann transport, 5 runs (19 atoms, 8 bands): from 4 s (44 irreducible k-points) to 28 s (1,794 irreducible k-points) on 4 vCPUs (AMD EPYC), summing to 54 s.", "Together these used 4.3 vCPU-hours."]}}